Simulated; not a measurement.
{"formula": "CuMnTe2", "space_group": "P-4m2", "property": "relaxed structure and formation energy", "method": {"name": "r²SCAN+rVV10", "program": "dft"}, "notes": ["A learned potential took the relaxation's first steps, and DFT finished it. No distortion of lower symmetry was looked for, except any that an order of spins or orbitals brings, so the crystal may be unstable against one.", "The values with spin–orbit coupling rest on a further run, with no atom moved and the spins started along c. All the others leave it out.", "The hull is built from a list of measured and predicted phases of these elements, in the same method. Most of those were relaxed by a learned potential and then loosely by DFT, which in a few left the potential's cell as it was.", "In our tests the cohesive energies of 22 transition metals missed by 0.4 eV per atom on average, and a compound carries its elements' errors in proportion.", "The states at the Fermi level are averaged over about 0.1 eV.", "The formation energy is relative to fcc Cu, antiferromagnetic δ-Mn (lower in r²SCAN+rVV10 than its usual form) and trigonal Te.", "Our list of phases has no other structure of this formula, so none was compared.", "r²SCAN+rVV10 can give a metal moments that are too large, or that the real one lacks, and can choose the wrong order."], "caution": "Some of these results are doubtful; see the notes after them.", "structure": {"cell": {"a": 4.25, "c": 6.037}, "sites": [["Cu", "1a", 0, 0, 0], ["Mn", "1c", 0.5, 0.5, 0.5], ["Te", "2g", 0, 0.5, 0.2333]], "relaxed_in": "r²SCAN+rVV10", "before_relaxation": {"source": "a calculated one from the Alexandria database", "space_group": "P-4m2", "cell": {"a": 4.28, "c": 6.058}, "sites": [["Cu", "1a", 0, 0, 0], ["Mn", "1c", 0.5, 0.5, 0.5], ["Te", "2g", 0, 0.5, 0.2384]]}}, "values": {"formation_energy_eV_per_atom": -0.26, "energy_above_hull_meV_per_atom": 71, "cohesive_energy_eV_per_atom": 3.41, "band_gap_eV": 0.0, "states_at_fermi_level_per_eV_per_atom": 0.38, "unenhanced_sommerfeld_coefficient_mJ_per_K2_per_mol_of_atoms": 0.9, "density_g_per_cm3": 5.69, "volume_Å3_per_atom": 27.25, "magnetic_order": "ferromagnetic", "kind_of_order_is_decided_in_this_method": true, "net_moment_μB_per_formula_unit": 4.0, "formation_energy_with_spin_orbit_eV_per_atom": -0.254, "band_gap_with_spin_orbit_eV": 0.0, "states_at_fermi_level_with_spin_orbit_per_eV_per_atom": 0.39, "dimensions_of_bonding": 3, "is_polar": false, "nearest_neighbours_Å": {"Cu–Te": 2.55, "Mn–Te": 2.67}, "neighbours": {"Cu": "4 Te at 2.55 Å [CuTe₄ tetrahedron]", "Mn": "4 Te at 2.67 Å [MnTe₄ tetrahedron]", "Te": "2 Cu at 2.55 Å and 2 Mn at 2.67 Å"}, "lowest_mixture_of_other_formulas": [{"formula": "CuMn2Te4", "space_group": "Fd-3m", "share_of_atoms": 0.525, "formation_energy_eV_per_atom": -0.376, "structure_is_by_analogy": true}, {"formula": "Cu7Te4", "space_group": "P-3m1", "share_of_atoms": 0.275, "formation_energy_eV_per_atom": -0.071, "structure_is_from": "OQMD"}, {"formula": "MnTe", "space_group": "P4/nmm", "share_of_atoms": 0.2, "formation_energy_eV_per_atom": -0.568, "structure_is_from": "our own calculations"}], "energy_above_that_mixture_meV_per_atom": 71}, "notes_on_the_results": {"notes": ["Through its 4 Te, Cu shares corners with 4 Cu (Cu–Te–Cu 113°) and 8 Mn. Through its 4 Te, Mn shares corners with 8 Cu and 4 Mn (Mn–Te–Mn 106°).", "The MnTe in the mixture lies 12 meV per atom below its usual form, which is in space group P6_3/mmc (COD 1537607).", "The Mn ions lie on a symmetry axis and, by a rough count from the net moment, may have their d level partly filled, and no run started from a Jahn–Teller distortion that alternates from ion to ion. So r²SCAN+rVV10 could have missed a gap that needs such a distortion, or an order of the orbitals or charges."], "on_the_method": {"known_error": "On compounds with a large volume per atom in our tests, it missed measured formation enthalpies by 0.06 eV per atom and volumes by 1.7% on average. Its competing phases and elements may have used any of our builds. Put on one zero, their energies agreed within 0.13 meV per atom in nine of ten, but about one magnetic run in fifty ended in another state."}}, "run_times": {"relaxation_and_ground_state": ["The learned potential PET-OMat, first guess at the structure, which DFT may not use (4 atoms): 8 s on 4 vCPUs (AMD EPYC).", "r²SCAN+rVV10 single point, 8 runs (spin-polarised): from 7 s (4 atoms, 96 k-points) to 20 s (8 atoms, 200 k-points, light settings) on 4 vCPUs (AMD EPYC), summing to 1.9 min.", "r²SCAN+rVV10 single point, 4 runs (spin-polarised): from 12 s (8 atoms, 250 k-points, light settings) to 22 s (8 atoms, 384 k-points) on 16 vCPUs (AMD EPYC), summing to 67 s.", "r²SCAN+rVV10 relaxation, 4 runs (spin-polarised): from 13 s (4 atoms, 384 k-points, 5 steps) to 37 s (8 atoms, 384 k-points, 5 steps) on 16 vCPUs (AMD EPYC), summing to 97 s.", "r²SCAN+rVV10 single point with band energies, 2 runs (4 atoms, 1,936 k-points, spin-polarised): 14 s (bands at 23 k-points) and 18 s (bands at 193 k-points) on 16 vCPUs (AMD EPYC).", "r²SCAN+rVV10 single point with density of states (4 atoms, 1,372 k-points, spin-polarised): 17 s on 16 vCPUs (AMD EPYC).", "r²SCAN+rVV10+SOC single point with density of states (4 atoms, 1,372 k-points): 36 s on 16 vCPUs (AMD EPYC).", "Together these used 74 vCPU-minutes."]}}